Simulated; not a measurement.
{"formula": "Cs5SiP3", "space_group": "Pnma", "property": "orbital make-up of the electronic states", "method": {"name": "r²SCAN+rVV10, with Löwdin's projections of the states", "program": "our DFT code", "known_error": "In our tests on 61 crystals, our DFT code and VASP agreed within 0.05 eV on a centre and 1 point on a share nine times in ten, but another choice of orbitals often changes a share by 10 to 60% of itself, and typically moves a centre by 0.1 eV, or by 0.3 for an early metal's d and 0.7 for a metal's p."}, "notes": ["Our DFT code projects the states on free atoms' orbitals, made orthogonal by Löwdin's method, and our own script averages over energy, so counts and shares are approximate.", "A shell's centre is the mean energy of the middle 80% of its filled states, over all its element's atoms, and its marks are the means around their 10% and 90% points. Its count includes its share of the bonds, so a formally empty shell has one too.", "Energies are from the valence-band top, and states are counted down to −17 eV. A shell may have gaps between its marks, so its centre is a mean and needn't be a level. Weight in a distant band can pull a mark far out, and the centre too.", "The shares of the highest filled and the lowest empty state are means over any states that are degenerate with them. Those within 0.3 eV can differ, since a flatter band nearby can outweigh that state.", "The empty d shell of Cs isn't projected on, so the other atoms' shares take in part of that weight.", "These states are calculated without spin–orbit coupling, which would split Cs 5p."], "caution": "Some of these results are doubtful; see the notes after them.", "structure": {"cell": {"a": 14.034, "b": 5.961, "c": 15.394}, "sites": [["Cs", "4c", 0.0468, 0.25, 0.1543], ["Cs", "4c", 0.0625, 0.25, 0.4529], ["Cs", "4c", 0.1199, 0.25, 0.6884], ["Cs", "4c", 0.2762, 0.25, 0.2966], ["Cs", "4c", 0.3543, 0.25, 0.5513], ["Si", "4c", 0.2604, 0.25, 0.9367], ["P", "4c", 0.1062, 0.25, 0.9152], ["P", "4c", 0.3066, 0.25, 0.0723], ["P", "4c", 0.3634, 0.25, 0.8292]], "relaxed_in": "r²SCAN+rVV10", "starting_structure": "a measured one from the Crystallography Open Database"}, "values": {"filled_shells": {"Cs 5p": {"electrons_per_atom": 5.9, "centre_eV": -9.76, "lower_mark_eV": -10.6, "upper_mark_eV": -9.0}, "Si 3p": {"electrons_per_atom": 2.6, "centre_eV": null, "lower_mark_eV": null, "upper_mark_eV": -2.3}, "P 3p": {"electrons_per_atom": 4.4, "centre_eV": -1.35, "lower_mark_eV": -4.0, "upper_mark_eV": -0.3}}, "shares_within_0.3_eV_of_the_valence_band_top_percent": {"P 3p": 88, "the rest": 11}, "shares_within_0.3_eV_of_the_conduction_band_bottom_percent": {"Si 3p": 35, "P 3p": 23, "the rest": 42}, "shares_of_the_highest_filled_state_percent": {"P 3p": 91, "the rest": 9}, "shares_of_the_lowest_empty_state_percent": {"Si 3p": 37, "P 3p": 19, "the rest": 45}}, "ground_state": {"method": "r²SCAN+rVV10", "program": "our DFT code", "energy_above_hull_meV_per_atom": 0, "magnetic_order": "none"}, "notes_on_the_results": {"notes": ["Part of Si 3p lies far down, among the s bands, which pull its lower mark down to −9.8 eV, and can pull its centre too, which comes out at −4.43 eV, so neither is given as a value.", "The highest energy at which Cs 5p holds most of the states is −8.99 eV, with no empty range between that and the next filled states.", "The rest of the states lies in shells that aren't named, such as most elements' outer s, or in no orbital, as between the atoms. At the conduction-band bottom it is so large that the named shells are a poor description. Most metals' empty p shells aren't projected on, so their neighbours' counts and shares take in part of that weight.", "The remaining notes are on the crystal's structure and ground state.", "At its size, the gap in r²SCAN+rVV10 is typically 20 to 40% too narrow, by our tests, and can be under half the real one."]}, "run_times": {"this_property": ["Our DFT code, r²SCAN+rVV10 single point with density of states (36 atoms, 45 k-points, 160-point k-mesh for the density of states): 3.6 min on 16 vCPUs (AMD EPYC)."]}}